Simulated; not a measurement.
{"formula": "SrSnTeO6", "space_group": "P312", "property": "band gap", "method": {"name": "HSE06, without phonons or spin–orbit coupling, but for the values that name the coupling", "program": "dft"}, "notes": ["HSE06's band edges were sought on its k-mesh, at points where the ground state's bands lie at or near their edges, and where its own levels pointed to a narrower gap. So a place that symmetry doesn't fix is usually taken from those bands, and is only rough.", "The change that spin–orbit coupling makes to the gap is from HSE06 made self-consistent with it.", "Coordinates of k are in the reciprocal axes of the conventional cell."], "values": {"band_gap_eV": 4.59, "gap_type": "indirect", "valence_top_at": "near k = (0.66, −0.32, 0.23)", "conduction_bottom_at": "Γ", "least_direct_gap_eV": 4.72, "least_direct_gap_at": "Γ", "band_gap_with_spin_orbit_eV": 4.59, "least_direct_gap_with_spin_orbit_eV": 4.72}, "structure": {"cell": {"a": 5.319, "c": 5.368}, "sites": [["Sr", "1a", 0, 0, 0], ["Sn", "1d", "1/3", "2/3", 0.5], ["Te", "1f", "2/3", "1/3", 0.5], ["O", "6l", 0.3847, 0.0186, 0.705]], "relaxed_in": "r²SCAN", "starting_structure": "a calculated one, made by putting other elements into a structure from the Materials Project or the Crystallography Open Database and relaxing it with the learned potential PET-OMat"}, "ground_state": {"method": "r²SCAN", "program": "dft", "energy_above_hull_meV_per_atom": 0, "band_gap_eV": 3.48, "band_gap_with_spin_orbit_eV": 3.48, "magnetic_order": "none"}, "notes_on_the_results": {"on_the_method": {"known_error": "In our tests on crystals other than halides to which it gave 4 to 6 eV, HSE06 missed 14 measured band gaps by 0.4 eV on average, nearly always too narrow, and 28 edges of absorption by as much, either way."}}, "run_times": {"this_property": ["HSE06 single point with band energies, 2 runs (9 atoms, bands at 1 k-point): 13 s (48 k-points) and 16 s (4×4×4 k-mesh) on 16 vCPUs (AMD EPYC).", "HSE06+SOC single point with band energies (9 atoms, 48 k-points, bands at 1 k-point): 79 s on 16 vCPUs (AMD EPYC).", "Together these used 29 vCPU-minutes."]}}